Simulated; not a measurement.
{"formula": "RbCoFeF6", "space_group": "P-1", "property": "band gap", "method": {"name": "HSE06, without phonons or spin–orbit coupling", "program": "dft", "known_error": "In our tests on 44 magnetic insulators of 3d metals, HSE06 missed the measured gap, mostly an edge of absorption, by 0.7 eV on average, and was usually too wide."}, "notes": ["The least direct gap is taken within one spin.", "Excitations within a partly filled d shell can absorb light far below this gap.", "Coordinates of k are in the reciprocal axes of the conventional cell.", "The remaining notes are on the crystal's structure and ground state.", "The crystal's structure is within 0.1 Å of space group C2/m.", "r²SCAN+U can choose the wrong magnetic order, or give one to a crystal that really has none.", "With a U, an order of the d orbitals can distort a crystal far more than it really does."], "structure": {"cell": {"a": 7.242, "b": 7.356, "c": 7.365, "alpha": 90.67, "beta": 119.38, "gamma": 119.47}, "sites": [["Rb", "2i", 0.2406, 0.6385, 0.345], ["Co", "1a", 0, 0, 0], ["Co", "1d", 0.5, 0, 0], ["Fe", "1b", 0, 0, 0.5], ["Fe", "1e", 0.5, 0.5, 0], ["F", "2i", 0.1408, 0.0727, 0.3279], ["F", "2i", 0.2409, 0.9265, 0.6689], ["F", "2i", 0.2422, 0.9146, 0.0697], ["F", "2i", 0.25, 0.3109, 0.6894], ["F", "2i", 0.2599, 0.3316, 0.0744], ["F", "2i", 0.3587, 0.6714, 0.9266]], "relaxed_in": "r²SCAN+U (U = 2.3 eV on Co and 2.5 eV on Fe)", "starting_structure": "a calculated one from the Alexandria database"}, "values": {"band_gap_eV": 2.65, "gap_type": "between opposite spins", "valence_top_at": "zone-boundary point k = (0, 0, 0.5)", "conduction_bottom_at": "zone-boundary point k = (−0.5, 0.5, 0.5)", "least_direct_gap_eV": 2.67, "least_direct_gap_at": "zone-boundary point k = (0, 0, 0.5)", "sizes_of_the_largest_moments_within_atomic_spheres_μB": {"Fe": 4.1, "Co": 2.63, "F": 0.12}}, "ground_state": {"method": "r²SCAN+U", "program": "dft", "energy_above_hull_meV_per_atom": 12, "band_gap_eV": 1.78, "magnetic_order": "ferrimagnetic"}, "notes_on_the_results": {"notes": ["The valence top is in the spin of the positive moments, and the conduction bottom in the other.", "The remaining notes are on the crystal's structure and ground state.", "The crystal's relaxation began in space group Imma with 18 atoms in the primitive cell, and didn't keep that symmetry.", "Its opposed Co and Fe moments are equal, as in an antiferromagnet, and it counts as ferrimagnetic only because no symmetry relates their sites."]}, "run_times": {"this_property": ["HSE06 single point with band energies (18 atoms, 3×3×3 k-mesh, bands at 7 k-points, spin-polarised): 2.8 min on 16 vCPUs (Intel Xeon)."]}}